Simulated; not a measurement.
{"formula": "SrY2F8", "space_group": "P4/mmm", "property": "band gap under pressure", "method": {"name": "r²SCAN, from cells of slightly less and more volume with the shape and atoms relaxed, at 0 K", "program": "dft", "known_error": "In our tests of r²SCAN on nine mostly stiff crystals without moments, the gap's dE/d ln V was on average 1.0 eV from the measured one and its dE/dP 7 meV per GPa, though a soft crystal's error per GPa can be many times that."}, "notes": ["The remaining notes are on the crystal's structure and ground state.", "The gap of a halide in r²SCAN is typically 25 to 35% too narrow, by our tests."], "caution": "The crystal's structure or ground state is in some doubt; see the notes after the results.", "values": {"gap_slope_with_pressure_meV_per_GPa": 73.4, "gap_slope_with_log_volume_eV": -5.17, "least_direct_gap_slope_with_log_volume_eV": -5.17, "hydrostatic_bulk_modulus_GPa": 70.4}, "structure": {"cell": {"a": 5.383, "c": 5.855}, "sites": [["Sr", "1a", 0, 0, 0], ["Y", "2e", 0, 0.5, 0.5], ["F", "8r", 0.2444, 0.2444, 0.2843]], "relaxed_in": "r²SCAN", "starting_structure": "a calculated one from the Alexandria database"}, "ground_state": {"method": "r²SCAN", "program": "dft", "energy_above_hull_meV_per_atom": 91, "band_gap_eV": 7.54, "magnetic_order": "none"}, "notes_on_the_results": {"notes": ["With 2% less and more volume (steps of 0.02 in ln V), and the shape and atoms relaxed, the pressure changes by +1.47 and −1.35 GPa, which is a bulk modulus of 70.4 GPa. Each 1% of volume changes a by 0.25% and c by 0.49%.", "The r²SCAN gap changes by +101 meV when squeezed and by −106 meV when stretched, so dE/d ln V is −5.17 eV and dE/dP is 73.4 meV per GPa.", "The gap stays direct, so the least direct gap has nearly the same slope.", "The remaining notes are on the crystal's structure and ground state.", "Another structure of this formula, one built by analogy with a form of BaY₂F₈, in space group C2/m, lies 68 meV per atom below the crystal."]}, "run_times": {"this_property": ["r²SCAN relaxation in a fixed cell, 5 runs (11 atoms, 250 k-points): from 5 s (1 step) to 11 s (3 steps) on 16 vCPUs, summing to 39 s.", "r²SCAN single point with band energies, 3 runs (11 atoms, 54 k-points, bands at 33 k-points): 20 to 23 s each on 4 vCPUs (Intel Xeon), summing to 66 s.", "Together these used 15 vCPU-minutes."]}}